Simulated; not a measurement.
{"material": "amorphous SiO₂/largely crystalline HfO₂ with an oxide layer of 75% La and 25% Ga", "family": "dipole layers between amorphous silica and largely crystalline hafnia", "design": {"dopant": "La", "codopant": "Ga", "share": 25}, "added_cations_1e14_per_cm2": {"Ga": 1.81, "La": 5.44}, "method": "Learned potentials made this structure. NEP89 quenched the two films, and PET-MAD relaxed them, and then, with every mass set to 25 u, melted the middle of the stack at 5000 K, held it at 3200 K for 4.5 ps, cooled it to 1400 K in 9 ps and then to 100 K, and relaxed it. r²SCAN at 500 eV (PAW, Γ point, dipole correction) then relaxed it for up to 12 steps, towards 0.12 eV/Å. Atoms tagged 0 stayed where the potentials put them, and those tagged 2 moved as one body. The undoped stacks' and crystalline oxides' values were calculated beforehand in the DFT code, with the same PAW files. A threshold shift is the vacuum step of a blank, which is the same stack with a layer of HfO₂, less this stack's.", "check_against_measurements": "This method missed its check: for six elements, differences between mean shifts were 0.32 V off, where 0.25 was allowed and predicting no change gives 0.44. That supports a large change's direction, and not its size. The other quantities are unchecked. No measured shift was compared for Ga.", "limits": "There is no silicon channel, gate metal or fixed charge, and the layer was put at the interface by hand. The potentials have no explicit long-range electrostatics. PET-MAD's energies favour large dipoles more than r²SCAN's do, so it probably exaggerates differences between layers. The slab's free faces can set its gap. The melt's height is fixed by an assumed volume for each oxide, which the added thickness mostly repeats.", "note": "This is one small glass. Its step scatters from glass to glass by 0.6 to 1.2 V, depending on the layer, so only the mean of many is a prediction. A state's shares are as the DFT code divides it among the atoms, and another division would give other shares.", "zero_of_the_shifts": "The blank only adds HfO₂ to HfO₂, which should shift nothing, yet its vacuum step lies 0.26 ± 0.05 V from that of the stack with no layer, for an unknown cause. So the zero of these shifts is unsure by about that much, and those from the blank were mostly more negative than the measured ones.", "threshold_shift_of_all_cells_V": {"mean": -0.557, "standard_error": 0.062, "cells": 128, "mean_from_the_stack_with_no_layer": -0.292}, "r2SCAN": {"vacuum_step_hafnia_less_silica_eV": -0.19, "slab_gap_eV": 4.139, "highest_filled_state_shares": {"O": 0.96, "Si": 0.0, "Hf": 0.04, "Ga": 0.0, "La": 0.0}, "lowest_empty_state_shares": {"O": 0.63, "Si": 0.23, "Hf": 0.03, "Ga": 0.03, "La": 0.08}, "threshold_shift_V": -0.544, "largest_force_left_eV_per_angstrom": 0.414, "dopants": {"Ga": {"effective_coordination_number": 4.07, "oxygen_bond_angstrom": 1.865, "share_of_its_oxygens_on_Si": 0.29, "share_of_its_oxygens_on_Hf": 0.71}, "La": {"effective_coordination_number": 5.9, "oxygen_bond_angstrom": 2.434, "share_of_its_oxygens_on_Si": 0.27, "share_of_its_oxygens_on_Hf": 0.77}}, "Si_O_Si_bridges": 43, "oxygens_on_one_Si": 10, "O_O_bonds": 0}, "structure_from_the_learned_potentials": {"cell_angstrom": [10.5, 10.5, 30.0], "elements": "O O Si O O O O O O O Si O O O Si Si O O Si Si O O Si Si O O Si O Si Si O Si Si Si Si Si O Si Si O Si O Si O O O O O Si O O O O O O Si O O O O O O O Si O O Si O O O O O O Hf Hf Hf O O O Hf O O O O O Hf O O O Hf Hf Hf O O O Hf O O O O O Hf O O O O O O O Hf O O O O Hf O Hf O O Hf Hf O O O Hf O O O O O Hf O Hf Hf Hf Hf O Hf O O O Hf O Hf O Ga Ga O La O O La La La O O O O O O La O La O", "tags": "10100010110100101111011010000011100011111111101011110000100000100001011122112221211122111112122221211212212122121111121221112222222111121112222111111111111111111111", "positions_angstrom": [[8.263, 8.773, 10.307], [10.096, 2.97, 6.402], [0.709, 9.927, 11.569], [10.276, 7.886, 8.525], [8.275, 9.634, 7.881], [0.673, 5.413, 7.643], [8.385, 4.689, 10.756], [6.567, 9.819, 5.736], [1.27, 6.771, 10.1], [9.641, 9.901, 12.066], [7.968, 6.648, 6.75], [4.97, 0.865, 15.664], [10.433, 0.871, 7.946], [6.603, 4.826, 8.742], [5.846, 8.54, 13.469], [10.237, 1.318, 6.391], [4.486, 4.588, 13.525], [8.048, 1.012, 15.582], [6.045, 1.7, 11.746], [1.954, 4.59, 11.617], [8.426, 7.992, 5.895], [4.382, 1.573, 11.39], [5.679, 5.454, 12.874], [3.906, 7.888, 8.3], [2.568, 6.088, 11.996], [9.047, 0.356, 5.767], [1.273, 0.52, 8.777], [5.052, 3.951, 6.921], [8.095, 9.594, 6.268], [8.754, 8.41, 8.833], [6.54, 2.884, 10.737], [2.417, 7.461, 10.992], [3.435, 2.321, 10.252], [2.573, 0.771, 6.237], [4.541, 2.48, 7.372], [5.128, 10.182, 6.402], [4.07, 7.382, 20.933], [0.365, 2.186, 12.505], [8.072, 9.663, 11.643], [7.299, 8.767, 12.761], [6.836, 4.431, 10.314], [4.681, 9.631, 13.242], [1.892, 4.039, 16.206], [3.088, 3.821, 10.76], [1.536, 3.39, 12.735], [2.347, 10.496, 7.673], [7.092, 0.463, 11.429], [4.578, 6.407, 8.152], [9.724, 3.867, 10.404], [0.533, 4.683, 10.847], [5.926, 5.347, 11.283], [9.913, 2.464, 11.209], [7.896, 7.128, 8.319], [5.435, 1.147, 7.084], [3.135, 2.264, 6.576], [9.962, 4.317, 7.364], [6.021, 2.034, 13.333], [4.354, 2.448, 8.978], [2.32, 7.533, 8.062], [6.473, 6.124, 6.393], [8.878, 5.3, 6.64], [1.109, 0.936, 5.556], [3.675, 8.03, 10.032], [0.96, 6.769, 8.537], [9.624, 3.639, 8.81], [4.681, 8.892, 7.287], [5.628, 5.337, 7.544], [2.049, 1.656, 9.693], [3.78, 10.468, 5.478], [1.703, 8.658, 11.883], [1.286, 2.677, 15.595], [0.764, 10.016, 9.94], [5.836, 5.649, 22.512], [7.09, 2.147, 24.093], [7.853, 2.273, 20.484], [10.046, 0.526, 18.955], [8.559, 5.651, 22.698], [5.836, 2.148, 22.511], [5.798, 0.398, 24.468], [4.987, 0.119, 18.978], [5.797, 7.404, 24.468], [9.47, 5.83, 18.854], [10.492, 8.564, 15.095], [0.874, 7.894, 17.523], [0.544, 3.9, 24.46], [9.675, 7.399, 22.986], [3.748, 8.894, 18.877], [8.197, 6.837, 16.131], [6.947, 4.026, 19.873], [1.292, 9.444, 16.146], [9.76, 2.136, 15.715], [7.092, 9.146, 24.093], [9.284, 0.744, 20.794], [3.311, 2.15, 22.707], [5.839, 9.144, 22.51], [9.673, 3.899, 22.985], [0.544, 0.399, 24.46], [9.248, 7.336, 20.914], [8.56, 9.148, 22.699], [0.883, 2.074, 18.877], [6.647, 6.794, 19.546], [4.423, 7.402, 22.998], [9.108, 9.239, 18.528], [8.24, 7.397, 24.516], [2.985, 3.899, 24.52], [1.571, 7.231, 20.275], [5.797, 3.902, 24.468], [8.91, 2.348, 18.688], [8.238, 3.899, 24.512], [1.835, 9.148, 24.093], [3.841, 5.799, 18.722], [0.543, 7.399, 24.46], [3.932, 0.178, 20.799], [9.922, 2.049, 13.775], [2.939, 5.645, 20.49], [2.486, 0.2, 15.003], [7.288, 5.097, 15.738], [0.586, 5.643, 22.504], [5.233, 7.042, 13.121], [1.837, 5.647, 24.092], [7.092, 5.649, 24.093], [1.469, 4.31, 20.165], [6.519, 1.14, 19.609], [10.448, 0.442, 16.789], [9.674, 0.4, 22.987], [3.308, 9.152, 22.707], [2.984, 0.4, 24.522], [3.309, 5.651, 22.706], [0.583, 2.147, 22.505], [8.24, 0.398, 24.515], [4.424, 0.4, 22.999], [3.179, 8.377, 15.886], [8.049, 5.728, 20.425], [2.704, 8.913, 20.573], [5.203, 7.357, 18.427], [4.425, 3.902, 22.996], [9.042, 4.032, 15.948], [10.397, 3.885, 19.047], [1.75, 5.273, 15.118], [0.585, 9.144, 22.505], [8.556, 2.148, 22.699], [1.837, 2.149, 24.092], [2.983, 7.399, 24.521], [10.375, 7.845, 19.31], [7.0, 5.264, 13.81], [6.472, 1.79, 15.16], [4.179, 9.757, 15.086], [5.678, 6.009, 16.837], [10.398, 6.379, 16.075], [6.043, 9.178, 17.87], [9.304, 3.928, 20.859], [2.51, 2.15, 20.411], [3.444, 2.189, 14.288], [5.139, 3.741, 18.275], [1.251, 0.821, 12.262], [5.983, 8.58, 15.091], [3.971, 1.714, 18.494], [3.492, 3.857, 16.301], [4.046, 3.938, 20.83], [6.32, 3.343, 16.16], [7.934, 9.177, 16.4], [1.004, 4.543, 17.449], [3.86, 6.244, 15.203], [1.03, 9.772, 19.675]]}, "structure_after_r2SCAN": {"cell_angstrom": [10.5, 10.5, 30.0], "elements": "O O Si O O O O O O O Si O O O Si Si O O Si Si O O Si Si O O Si O Si Si O Si Si Si Si Si O Si Si O Si O Si O O O O O Si O O O O O O Si O O O O O O O Si O O Si O O O O O O Hf Hf Hf O O O Hf O O O O O Hf O O O Hf Hf Hf O O O Hf O O O O O Hf O O O O O O O Hf O O O O Hf O Hf O O Hf Hf O O O Hf O O O O O Hf O Hf Hf Hf Hf O Hf O O O Hf O Hf O Ga Ga O La O O La La La O O O O O O La O La O", "tags": "10100010110100101111011010000011100011111111101011110000100000100001011122112221211122111112122221211212212122121111121221112222222111121112222111111111111111111111", "positions_angstrom": [[8.228, 8.796, 10.291], [10.096, 2.97, 6.402], [0.754, 9.928, 11.568], [10.276, 7.886, 8.525], [8.275, 9.634, 7.881], [0.673, 5.413, 7.643], [8.382, 4.644, 10.77], [6.567, 9.819, 5.736], [1.284, 6.768, 10.088], [9.662, 9.964, 11.966], [7.968, 6.648, 6.75], [5.364, 0.848, 15.96], [10.433, 0.871, 7.946], [6.603, 4.826, 8.742], [5.928, 8.659, 13.409], [10.237, 1.318, 6.391], [4.525, 4.848, 13.52], [8.152, 1.254, 15.484], [5.984, 1.721, 11.772], [1.985, 4.622, 11.558], [8.426, 7.992, 5.895], [4.345, 1.61, 11.377], [5.707, 5.674, 12.812], [3.906, 7.888, 8.3], [2.628, 6.101, 11.922], [9.047, 0.356, 5.767], [1.273, 0.52, 8.777], [5.052, 3.951, 6.921], [8.095, 9.594, 6.268], [8.754, 8.41, 8.833], [6.492, 2.905, 10.76], [2.453, 7.463, 10.952], [3.414, 2.341, 10.234], [2.573, 0.771, 6.237], [4.541, 2.48, 7.372], [5.128, 10.182, 6.402], [4.12, 7.811, 20.456], [0.503, 2.191, 12.444], [8.09, 9.736, 11.606], [7.434, 8.834, 12.794], [6.827, 4.429, 10.32], [4.934, 9.901, 13.193], [1.777, 4.66, 15.988], [3.066, 3.884, 10.616], [1.677, 3.392, 12.66], [2.347, 10.496, 7.673], [7.066, 0.503, 11.432], [4.578, 6.407, 8.152], [9.74, 3.857, 10.411], [0.488, 4.739, 10.924], [5.95, 5.419, 11.241], [10.028, 2.447, 11.149], [7.896, 7.128, 8.319], [5.435, 1.147, 7.084], [3.135, 2.264, 6.576], [9.962, 4.317, 7.364], [5.975, 2.125, 13.35], [4.354, 2.448, 8.978], [2.32, 7.533, 8.062], [6.473, 6.124, 6.393], [8.878, 5.3, 6.64], [1.109, 0.936, 5.556], [3.697, 8.055, 10.001], [0.96, 6.769, 8.537], [9.624, 3.639, 8.81], [4.681, 8.892, 7.287], [5.628, 5.337, 7.544], [2.031, 1.686, 9.657], [3.78, 10.468, 5.478], [1.734, 8.635, 11.85], [1.286, 3.217, 15.47], [0.815, 9.991, 9.927], [5.999, 6.067, 22.054], [7.254, 2.565, 23.636], [7.888, 2.635, 20.076], [10.159, 0.871, 18.612], [8.722, 6.069, 22.241], [6.0, 2.566, 22.054], [5.962, 0.816, 24.011], [5.002, 0.612, 18.372], [5.96, 7.822, 24.01], [9.21, 6.161, 18.436], [11.027, 9.15, 14.274], [0.698, 8.258, 16.804], [0.707, 4.318, 24.002], [9.838, 7.817, 22.529], [3.76, 9.389, 18.434], [8.448, 7.167, 15.716], [7.0, 4.425, 19.613], [1.453, 9.848, 15.763], [9.856, 2.405, 15.607], [7.256, 9.564, 23.636], [9.33, 1.112, 20.402], [3.474, 2.568, 22.25], [6.002, 9.562, 22.052], [9.837, 4.317, 22.528], [0.708, 0.817, 24.003], [9.454, 7.664, 20.48], [8.724, 9.566, 22.242], [0.836, 2.586, 18.283], [6.682, 7.301, 19.544], [4.586, 7.82, 22.54], [9.283, 9.54, 18.253], [8.404, 7.816, 24.059], [3.149, 4.318, 24.062], [1.604, 7.77, 19.647], [5.961, 4.32, 24.011], [8.882, 2.661, 18.281], [8.401, 4.317, 24.054], [1.999, 9.566, 23.636], [3.8, 6.269, 18.369], [0.707, 7.817, 24.003], [4.048, 0.645, 20.331], [10.048, 2.145, 13.697], [2.816, 6.069, 20.096], [2.794, 0.732, 14.93], [7.42, 5.432, 15.677], [0.75, 6.061, 22.046], [5.222, 7.264, 12.904], [2.0, 6.065, 23.634], [7.256, 6.067, 23.635], [1.419, 4.761, 19.622], [6.454, 1.693, 19.106], [10.583, 0.705, 16.494], [9.837, 0.818, 22.53], [3.472, 9.57, 22.25], [3.148, 0.818, 24.065], [3.472, 6.069, 22.248], [0.747, 2.565, 22.048], [8.403, 0.816, 24.057], [4.588, 0.818, 22.541], [3.27, 8.777, 15.664], [8.055, 6.111, 20.175], [2.753, 9.449, 20.149], [5.185, 7.791, 18.48], [4.588, 4.32, 22.539], [9.017, 4.23, 15.85], [10.302, 4.3, 18.534], [1.87, 5.734, 14.743], [0.749, 9.563, 22.048], [8.72, 2.566, 22.242], [2.001, 2.567, 23.634], [3.146, 7.818, 24.063], [10.323, 7.88, 18.679], [7.033, 5.572, 13.746], [6.585, 2.045, 15.151], [4.338, 10.127, 14.96], [5.922, 6.274, 16.845], [10.474, 7.048, 14.855], [6.193, 9.446, 17.806], [9.393, 4.284, 20.423], [2.444, 2.512, 19.927], [3.626, 2.803, 14.527], [5.162, 4.169, 18.14], [1.334, 0.81, 12.208], [5.986, 8.534, 15.024], [3.88, 2.186, 18.03], [3.366, 4.471, 16.29], [4.003, 4.383, 20.384], [6.186, 3.663, 15.867], [7.842, 9.455, 16.283], [0.797, 5.338, 17.043], [4.052, 6.65, 15.289], [1.361, 10.659, 19.366]]}, "run_times": ["melt and quench of 2 cells with the learned potential PET-MAD, 64 runs (164 atoms): 2,234 to 7,259 s each on 4 vCPUs (AMD EPYC, Intel Xeon).", "r²SCAN relaxation, 128 runs (164 atoms): 120 to 1,363 s each on 16 vCPUs (AMD EPYC, Intel Xeon).", "HSE06 single point, 4 runs (164 atoms): 431 to 812 s each on 16 vCPUs (AMD EPYC, Intel Xeon)."]}